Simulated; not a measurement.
{"formula": "YScCuAg", "space_group": "P4mm", "property": "electric field gradients and quadrupole couplings", "method": {"name": "r²SCAN", "program": "dft", "known_error": "In our tests on 74 crystals, 83 quadrupole couplings of various elements lay typically 10% from the measured ones, and within 25% four times in five, though small ones can be far off."}, "notes": ["The gradients are for atoms at rest. Vzz is the tensor's principal value of largest size. A coupling is the size of eQVzz/h, for the isotope's tabulated quadrupole moment Q (Stone, IAEA, INDC(NDS)-0833, 2021)."], "caution": "Some of these results are doubtful; see the notes after them.", "structure": {"cell": {"a": 3.408, "c": 6.977}, "sites": [["Y", "1a", 0, 0, 0], ["Sc", "1a", 0, 0, 0.4688], ["Cu", "1b", 0.5, 0.5, 0.2659], ["Ag", "1b", 0.5, 0.5, 0.7069]], "relaxed_in": "r²SCAN", "starting_structure": "a calculated one from the Alexandria database"}, "values": {"sites": {"Y": {"Vzz_1e21_V_per_m2": -3.59, "asymmetry": 0.0}, "Sc": {"Vzz_1e21_V_per_m2": 1.34, "asymmetry": 0.0, "isotope": "45Sc", "quadrupole_coupling_size_MHz": 7.14, "highest_NQR_line_MHz": 1.53}, "Cu": {"Vzz_1e21_V_per_m2": -0.39, "asymmetry": 0.0, "Vzz_axis": "along c (towards a neighbouring Ag)", "isotope": "63Cu", "quadrupole_coupling_size_MHz": 2.06, "highest_NQR_line_MHz": 1.03}, "Ag": {"Vzz_1e21_V_per_m2": -4.04, "asymmetry": 0.0}}}, "ground_state": {"method": "r²SCAN", "program": "dft", "energy_above_hull_meV_per_atom": 36, "magnetic_order": "none"}, "notes_on_the_results": {"notes": ["By Löwdin's projections, Cu's d orbitals hold 9.69 electrons, and dxy + dx²−y² − (dxz + dyz)/2 − dz² is 0.00, with z along the axis of Vzz. These counts move charge from anions to cations, so they compare only between sites with like neighbours, and to about 0.03 electron. A positive imbalance makes Vzz more positive, but uneven p orbitals, which aren't counted, often outweigh it.", "At Y, Sc and Ag, a coarser mesh of k-points may change the gradient by up to a quarter, or by 0.04 × 10²¹ V/m² where it is small."]}, "run_times": {"this_property": ["r²SCAN single point with electric field gradients (4 atoms, 12,500 k-points): 19 s on 16 vCPUs (AMD EPYC).", "r²SCAN single point with electric field gradients (4 atoms, 4,624 k-points): 42 s on 4 vCPUs (AMD EPYC).", "r²SCAN single point (4 atoms, 2,700 k-points): 31 s on 4 vCPUs (AMD EPYC).", "Together these used 9.9 vCPU-minutes."]}}